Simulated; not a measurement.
{"formula": "Ac2Sn2O7", "space_group": "Fd-3m", "property": "orbital make-up of the electronic states", "method": {"name": "r²SCAN, with Löwdin's projections of the states", "program": "our DFT code", "known_error": "In our tests on 61 crystals, our DFT code and VASP agreed within 0.05 eV on a centre and 1 point on a share nine times in ten, but another choice of orbitals often changes a share by 10 to 60% of itself, and typically moves a centre by 0.1 eV, or by 0.3 for an early metal's d and 0.7 for a metal's p."}, "notes": ["Our DFT code projects the states on free atoms' orbitals, made orthogonal by Löwdin's method, and our own script averages over energy, so counts and shares are approximate.", "A shell's centre is the mean energy of the middle 80% of its filled states, over all its element's atoms, and its marks are the means around their 10% and 90% points. Its count includes its share of the bonds, so a formally empty shell has one too.", "What a shell has below the lowest energy that is counted, as in the 2s bands of N, O and F, is left out, so its count can be short.", "Energies are from the valence-band top, and states are counted down to −12 eV, or −17 for Sn 5s. A shell may have gaps between its marks, so its centre is a mean and needn't be a level. Weight in a distant band can pull a mark far out, and the centre too.", "The shares of the highest filled and the lowest empty state are means over any states that are degenerate with them. Those within 0.3 eV can differ, since a flatter band nearby can outweigh that state.", "The d shell of Ac is wide enough to take in part of the neighbours' states, so its weight in the filled states can be too high.", "The f shell of Ac is empty in the free atom, so its count is mixed in from other states, and its weight in the filled states depends much on the projection.", "These states are calculated without spin–orbit coupling, which would split Sn 5p.", "The remaining notes are on the crystal's structure and ground state.", "The gap in r²SCAN is typically 20 to 30% too narrow, by our tests.", "With spin–orbit coupling a gap in r²SCAN is usually too narrow, so it needn't be nearer the real one than the gap without."], "caution": "Some of these results are doubtful; see the notes after them.", "structure": {"origin_choice": 2, "cell": {"a": 10.928}, "sites": [["Ac", "16c", 0, 0, 0], ["Sn", "16d", 0.5, 0.5, 0.5], ["O", "8a", 0.125, 0.125, 0.125], ["O", "48f", 0.4239, 0.125, 0.125]], "relaxed_in": "r²SCAN", "starting_structure": "a calculated one from the Alexandria database"}, "values": {"filled_shells": {"Ac 6d": {"electrons_per_atom": 1.0, "centre_eV": -1.99, "lower_mark_eV": -4.4, "upper_mark_eV": -0.6}, "Ac 5f": {"electrons_per_atom": 0.4, "centre_eV": -1.7, "lower_mark_eV": -6.3, "upper_mark_eV": -0.4}, "Sn 5s": {"electrons_per_atom": 0.7, "centre_eV": -5.68, "lower_mark_eV": -7.6, "upper_mark_eV": -3.4}, "Sn 5p": {"electrons_per_atom": 0.9, "centre_eV": -3.01, "lower_mark_eV": -4.5, "upper_mark_eV": -1.6}, "O 2p": {"electrons_per_atom": 4.9, "centre_eV": -1.53, "lower_mark_eV": -4.2, "upper_mark_eV": -0.3}}, "shares_within_0.3_eV_of_the_valence_band_top_percent": {"O 2p": 94, "Ac 5f": 2, "Ac 6d": 1, "the rest": 3}, "shares_within_0.3_eV_of_the_conduction_band_bottom_percent": {"Sn 5s": 36, "O 2p": 19, "Ac 6d": 1, "the rest": 43}, "shares_of_the_highest_filled_state_percent": {"O 2p": 97, "Ac 6d": 1, "the rest": 2}, "shares_of_the_lowest_empty_state_percent": {"Sn 5s": 36, "O 2p": 15, "Ac 6d": 2, "the rest": 47}}, "ground_state": {"method": "r²SCAN", "program": "our DFT code", "energy_above_hull_meV_per_atom": 0, "magnetic_order": "none"}, "notes_on_the_results": {"notes": ["The rest of the states lies in shells that aren't named, such as most elements' outer s, or in no orbital, as between the atoms. At the conduction-band bottom it is so large that the named shells are a poor description. Most metals' empty p shells aren't projected on, so their neighbours' counts and shares take in part of that weight."]}, "run_times": {"this_property": ["Our DFT code, r²SCAN single point with density of states (22 atoms, 4×4×4 k-mesh, 9×9×9 k-mesh for the density of states): 29 s on 16 vCPUs (Intel Xeon)."]}}